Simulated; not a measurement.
{"formula": "BaCuScTe2Se", "space_group": "Cmcm", "property": "point defect", "of": {"defect": "Te on Se's site"}, "method": {"name": "HSE06 supercell at one k-point, with the atoms held where r²SCAN+rVV10 left them after a search in PBEsol, and corrected for its size", "program": "VASP 6.6.1, with our DFT code for the band gap and the permittivities, and pydefect 0.10.1 for the correction"}, "notes": ["Charges from +2 to −2 were calculated, in a supercell of 48 atoms whose images lie 9.6 Å apart. There, at one mean-value k-point, away from Γ, VASP relaxed 15 defect structures with PBEsol, and then, with r²SCAN+rVV10, the best at each charge that the defect held. A relaxation stops, often at its first step in the second functional, once it is predicted to gain under 4 meV more in the first or 8 meV in the second, and that gain is counted. One that runs out of steps may have up to 50 meV left. The size correction (after Kumagai and Oba) uses a static permittivity of 15 to 25 by axis.", "An electron that might trap itself beside it wasn't sought. Only the nearest neighbours are listed, so longer bonds may be left out.", "The remaining notes are on the crystal's structure and ground state.", "r²SCAN+rVV10 puts Cu's and Ag's filled d levels too high, so such a compound's gap is typically 0.6 to 1.1 eV too narrow, and can close.", "With spin–orbit coupling a gap in r²SCAN+rVV10 is usually too narrow, so it needn't be nearer the real one than the gap without."], "structure": {"cell": {"a": 4.225, "b": 14.522, "c": 10.556}, "sites": [["Ba", "4c", 0, 0.2656, 0.25], ["Cu", "4c", 0, 0.5277, 0.25], ["Sc", "4a", 0, 0, 0], ["Te", "8f", 0, 0.3652, 0.5535], ["Se", "4c", 0, 0.9393, 0.25]], "relaxed_in": "r²SCAN+rVV10", "starting_structure": "a calculated one from the Open Quantum Materials Database"}, "values": {"host_band_gap_eV": 1.01, "stable_charges": [0], "transition_levels": []}, "ground_state": {"method": "r²SCAN+rVV10", "program": "our DFT code", "energy_above_hull_meV_per_atom": 4, "magnetic_order": "none"}, "notes_on_the_results": {"notes": ["VASP then ran HSE06 on one of the defect's structures and on the perfect cell, with the atoms held. Those are the states that were stable in r²SCAN or might become so, and the hybrid hasn't tested any other charge. The valence-band top is the perfect cell's highest level, moved by r²SCAN's step from its k-point to the true top, and the gap of 1.0 eV is HSE06's by our DFT code. These values leave out spin–orbit coupling, which narrows the ground state's gap by 0.14 eV.", "The defect is neutral at every Fermi level, with no level found in the gap. No positive state was found to be stable in the gap. No negative state was found to be stable in the gap.", "Counting from the valence-band top, the study from r²SCAN+rVV10's energies, in the same gap, has no level in the gap.", "At a charge of 0, it has 2 Cu at 2.62 Å, 2 Sc at 2.93 Å and 2 Ba at 3.38 Å, where Se had 2 Cu at 2.47 Å, 2 Sc at 2.78 Å and 2 Ba at 3.29 Å."], "on_the_method": {"known_error": "This sort of defect wasn't checked systematically, but donors' levels deeper than 0.1 eV were 0.3 eV from measured ones on average, and anion vacancies' 0.5 eV."}}, "run_times": {"this_property": ["Our DFT code, r²SCAN single point, 2 runs (12 atoms): 16 s (48 k-points) and 30 s (144 k-points) on 4 vCPUs (AMD EPYC).", "Our DFT code, r²SCAN single point with band energies (12 atoms, 96 k-points, bands at 99 k-points): 16 s on 16 vCPUs (AMD EPYC).", "Our DFT code, r²SCAN single point with band energies (12 atoms, 96 k-points, bands at 8 k-points): 22 s on 4 vCPUs (AMD EPYC).", "Our DFT code, HSE06 single point with band energies (12 atoms, 81 k-points, bands at 1 k-point): 3.4 min on 16 vCPUs (AMD EPYC).", "Our DFT code, HSE06 single point (12 atoms, 81 k-points): 3.7 min on 16 vCPUs (AMD EPYC).", "Our DFT code, r²SCAN single point with band energies (12 atoms, 81 k-points, bands at 4 k-points): 14 s on 4 vCPUs (Intel Xeon).", "Our DFT code, r²SCAN DFPT Γ-point phonons, permittivity and Born charges with their ground state (12 atoms, 96 k-points, 324-point k-mesh for the density and further k-points of its own for the field's response): 3.1 min on 16 vCPUs (AMD EPYC).", "pydefect, finite-size charge corrections, 12 runs: 2 to 3 s each on 4 vCPUs (AMD EPYC), summing to 26 s.", "Its runs, timed or not, include those on the perfect crystal, and the semilocal search for the defect's structures."]}}